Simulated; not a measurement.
{"formula": "Tl2HgHfCl6", "space_group": "R3", "property": "Bader charges", "method": {"name": "r²SCAN+rVV10, with Bader's analysis of the density", "program": "our DFT code", "known_error": "In our tests on over 100 crystals, our DFT code's and VASP's mean charges of an element differed by 0.01 e in the median, and by about 0.3 e at most, in perchlorates, where our DFT code's match a calculation with all the electrons."}, "notes": ["A Bader charge is not an oxidation state: in a salt it's usually smaller, and in an alloy it also counts how the atoms share the space.", "Our own script averages the atoms' charges, and gives any maximum of the density on a bond between two like atoms of a non-metal or metalloid to those atoms.", "The values leave out spin–orbit coupling.", "The remaining notes are on the crystal's structure and ground state.", "The gap of a halide in r²SCAN+rVV10 is typically 25 to 35% too narrow, by our tests.", "With spin–orbit coupling a gap in r²SCAN+rVV10 is usually too narrow, so it needn't be nearer the real one than the gap without."], "caution": "The crystal's structure or ground state is in some doubt; see the notes after the results.", "structure": {"cell": {"a": 7.042, "c": 22.915}, "sites": [["Tl", "3a", 0, 0, 0], ["Tl", "3a", 0, 0, 0.4559], ["Hg", "3a", 0, 0, 0.151], ["Hf", "3a", 0, 0, 0.6257], ["Cl", "9b", 0.1145, 0.7916, 0.5633], ["Cl", "9b", 0.1276, 0.3435, 0.3541]], "relaxed_in": "r²SCAN+rVV10", "starting_structure": "a calculated one from the Alexandria database"}, "values": {"mean_charges_e": {"Tl": 0.77, "Hg": 0.05, "Hf": 2.49, "Cl": -0.68}, "mean_basin_volumes_Å3": {"Tl": 31.4, "Hg": 46.9, "Hf": 11.3, "Cl": 31.4}}, "ground_state": {"method": "r²SCAN+rVV10", "program": "our DFT code", "energy_above_hull_meV_per_atom": 104, "magnetic_order": "none"}, "notes_on_the_results": {"notes": ["The basins leave out 6% of the cell, where the density is under 0.001 electrons per bohr³.", "The remaining notes are on the crystal's structure and ground state.", "The crystal's relaxation moved far from the starting structure."]}, "run_times": {"this_property": ["Our DFT code, r²SCAN+rVV10 single point with Bader charges (10 atoms, 162 k-points): 21 s on 16 vCPUs (Intel Xeon)."]}}